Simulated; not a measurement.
{"subject": "Diffusion of O along the coincidence interface of Ru(0001) with Al-terminated α-Al2O3(0001)", "series": ["Solutes and the host's own atoms diffusing along the coincidence interface of Ru(0001) with Al-terminated α-Al2O3(0001), in which the moving element changes", "Diffusion of O along interfaces of Ru (hcp), in which the liner or cap changes"], "method": "Plane-wave PAW r²SCAN, at a cutoff of 540 eV, with no spin–orbit coupling, zero-point energy, tunnelling or entropy. The periodic cell has 164 sites and one defect, 9.4 Å from its images. Its size is fixed, as are the atoms at its second interface, 14.9 Å away through the Ru and 9.7 Å on the other side. The perfect crystal's cell has 96 sites, and meshes that are about as dense. A learned potential proposed the defect's forms and the hops between them, some of several atoms at once, from 4.5 Å into the Ru, where heights are negative, to 1.0 Å beyond the interface. The guest wasn't tried on the sites of the Al2O3 or inside that, where it may lie lower. An optimiser of ours then relaxed on r²SCAN's forces the forms that might be lowest, and the forms and saddles of the lowest routes, aiming at 0.03 eV/Å, on 6 k-points and with a Gaussian smearing of 0.25 eV. Those runs had no spin. For some lesser hop it found only a path that stays under the route's top, and no saddle. Hops in which atoms pass from site to site in a ring round the cell were left out. Each relaxed hop was traced from end to end, in steps that move no atom by more than about 1 Å, so a short one may have no points but its ends and its top. No frequencies were calculated. Each energy is a single point on 31 k-points, with a search for lower electronic states, extrapolated from a smearing of 0.15 eV. There the program solves a few k-points and interpolates to the rest, and the search's trials take a coarser mesh. The other methods are such single points on r²SCAN's deciding structures, on 31 k-points, scaled to their own volume of Ru: PBEsol (510 eV, lengths × 0.9954) and RPBE (510 eV, lengths × 1.0116). Lengths, charges and moments are r²SCAN's. A route is a chain of hops that carries O on without end, at least partly along the named direction, and its migration barrier is its highest point over that defect's lowest form. Each activation energy counts from the lowest state in its own cell, so where the interface binds the mover it can have a higher one than the crystal and still carry more. An activation energy adds the cost of forming that defect from the lowest state of O in the same cell, with the host's atoms taken from or given to the perfect crystal. O was made to travel only as an interstitial.", "known_errors": "In random cases without a gap, a second search, twice as hard and on another potential, changed the easiest direction's value by 0.03 eV on average (2% of the mean value), and by over 0.1 eV in 4 of 32, and the other direction's by 0.02 eV on average (1% of the mean value), and by over 0.1 eV in 3 of 32. In tests, mostly of metals' grain boundaries, a new search in a cell of about twice the area changed the easiest direction's value by 0.15 eV on average (8% of the mean value), and by over 0.1 eV in 7 of 12, and the other direction's by 0.13 eV on average (6% of the mean value), and by over 0.1 eV in 3 of 11. One ordered boundary or interface at 0 K isn't a real one, which is more disordered and has many routes.", "lab_check": "This sort missed its lab check, of activation energies along wires' interfaces. Differences between liners or caps were off by 0.39 eV, or 128% of their measured size. Real liners and caps are often amorphous, and ours are crystals.", "clean_interface": {"method": "r²SCAN", "surface_cells_of_wire_and_partner": [3, 1], "angle_between_their_shortest_lattice_vectors_deg": 30.0, "wire_strain_percent": 0, "partner_principal_strains_percent": [-1.6, -1.6], "wire_thickness_A": 14.9, "partner_thickness_A": 9.7, "wire_atoms_in_a_full_layer": 12, "wire_atoms_added_at_the_interface": 0, "wires_outer_layers": [{"atoms": 12, "spacing_from_the_partners_first_layer_A": 1.98}], "pairs_across_the_interface": {"Ru-Al": {"shortest_A": 2.57, "within_3.2_A": {"pairs_per_nm2": 15.8, "mean_A": 2.57}}, "Ru-O": {"shortest_A": 2.3, "within_2.54_A": {"pairs_per_nm2": 15.8, "mean_A": 2.3}}}, "work_of_separation_J_m2": 1.55, "work_of_parting_one_layer_within_the_wire_J_m2": 6.49, "found_by": "learned potentials' searches over translations and the number of the wire's atoms, with the lowest forms relaxed in r²SCAN. The orientation and termination were chosen, and the interface was kept sharp.", "works_between_the_materials": "They're of this form in a slab with the oxide's far face bare, since a second interface raises them."}, "in_the_perfect_crystal": [{"defect": "O on a site", "searched": {"PET-MAD": {"starts": 5, "forms": 1}, "r²SCAN": {"forms": 1}}, "forms": [{"form": "A", "O": {"neighbours_A": {"Ru": [1.97, 1.97, 1.97]}, "next_atom_beyond_those_A": 2.92, "Voronoi_volume_A3": 13.0, "from_the_nearest_Ru_site_A": 1.0, "Bader_charge_e": -0.89}, "over_the_lowest_form_eV": {"r²SCAN": 0.0}}], "lowest_form_over_the_lowest_state_of_O_here_eV": {"r²SCAN": 0.29, "PBEsol": 0.32, "RPBE": 0.17}}, {"defect": "O as an interstitial", "searched": {"PET-MAD": {"starts": 23, "forms": 2, "paths": 17}, "r²SCAN": {"forms": 2, "paths": 1, "further_tops_looked_at": 1}}, "forms": [{"form": "A", "O": {"neighbours_A": {"Ru": [1.87, 1.9, 1.91, 1.91]}, "next_atom_beyond_those_A": 2.8, "Voronoi_volume_A3": 9.8, "Bader_charge_e": -0.98}, "over_the_lowest_form_eV": {"r²SCAN": 0.0}}, {"form": "B", "O": {"neighbours_A": {"Ru": [1.97, 1.97, 1.97, 2.15, 2.15, 2.15]}, "next_atom_beyond_those_A": 3.27, "Voronoi_volume_A3": 8.8, "Bader_charge_e": -1.05}, "over_the_lowest_form_eV": {"r²SCAN": 0.46}}], "lowest_form_over_the_lowest_state_of_O_here_eV": {"r²SCAN": 0.0, "PBEsol": 0.0, "RPBE": 0.0}, "main_hops": [{"hop": 1, "between_forms": ["B", "B"], "atoms_that_move_A": [["O", 2.13]], "O_at_the_top": {"neighbours_A": {"Ru": [1.84, 1.84, 1.84]}, "next_atom_beyond_those_A": 2.68, "Voronoi_volume_A3": 9.6, "Bader_charge_e": -0.95}, "top_over_its_two_ends_eV": {"r²SCAN": [0.67, 0.67]}, "top_over_the_lowest_form_eV": {"r²SCAN": 1.13}}], "lowest_route_in_any_direction": {"hops_in_a_repeat": 2, "repeat_A": 4.26, "highest_hop": 1, "migration_barrier_eV": {"r²SCAN": 1.13, "PBEsol": 1.04, "RPBE": 0.99}}}], "at_the_interface": [{"defect": "O on a site", "searched": {"PET-MAD": {"starts": 20, "forms": 7}, "r²SCAN": {"forms": 1}}, "forms": [{"form": "A", "O": {"height_A": -1.29, "neighbours_A": {"Ru": [2.1, 2.12, 2.17, 2.19]}, "next_atom_beyond_those_A": 2.79, "Voronoi_volume_A3": 12.6, "from_the_nearest_Ru_site_A": 0.74}, "over_the_lowest_form_eV": {"r²SCAN": 0.0}}]}, {"defect": "O as an interstitial", "searched": {"PET-MAD": {"starts": 68, "forms": 27, "paths": 915}, "r²SCAN": {"forms": 8, "paths": 7, "further_tops_looked_at": 8}}, "forms": [{"form": "A", "O": {"height_A": -0.25, "neighbours_A": {"Al": [1.85], "Ru": [1.92, 1.92, 1.92]}, "next_atom_beyond_those_A": 2.36, "Voronoi_volume_A3": 9.2}, "atoms_between_sites": ["Al", "O"], "host_atoms_well_off_their_sites": 1, "over_the_lowest_form_eV": {"r²SCAN": 0.0}}, {"form": "B", "O": {"height_A": -0.21, "neighbours_A": {"Ru": [1.92, 1.92, 1.92], "Al": [1.93], "O": [2.34, 2.34, 2.34]}, "next_atom_beyond_those_A": 2.87, "Voronoi_volume_A3": 9.2}, "atoms_between_sites": ["Al", "O"], "over_the_lowest_form_eV": {"r²SCAN": 0.09}}, {"form": "C", "O": {"height_A": -0.23, "neighbours_A": {"Ru": [1.88, 1.9, 1.9]}, "next_atom_beyond_those_A": 2.32, "Voronoi_volume_A3": 9.5}, "atoms_between_sites": ["Al", "Al", "O"], "host_atoms_well_off_their_sites": 2, "over_the_lowest_form_eV": {"r²SCAN": 0.37}}, {"form": "D", "O": {"height_A": -0.36, "neighbours_A": {"Ru": [1.9, 1.91, 1.91], "Al": [1.9], "O": [2.37, 2.4, 2.43]}, "next_atom_beyond_those_A": 3.08, "Voronoi_volume_A3": 9.1}, "atoms_between_sites": ["Al", "O"], "host_atoms_well_off_their_sites": 1, "over_the_lowest_form_eV": {"r²SCAN": 0.38}}, {"form": "E", "O": {"height_A": -0.38, "neighbours_A": {"Al": [1.88], "Ru": [1.9, 1.91, 1.92]}, "next_atom_beyond_those_A": 2.38, "Voronoi_volume_A3": 9.2}, "atoms_between_sites": ["Al", "Al", "O"], "host_atoms_well_off_their_sites": 2, "over_the_lowest_form_eV": {"r²SCAN": 0.39}}, {"form": "F", "O": {"height_A": -0.25, "neighbours_A": {"Ru": [1.88, 1.88, 1.9]}, "next_atom_beyond_those_A": 2.34, "Voronoi_volume_A3": 9.6}, "atoms_between_sites": ["Al", "O"], "host_atoms_well_off_their_sites": 1, "over_the_lowest_form_eV": {"r²SCAN": 0.48}}], "main_hops": [{"hop": 1, "between_forms": ["D", "E"], "atoms_that_move_A": [["Al", 1.01]], "Al_at_the_top": {"height_A": 1.45, "neighbours_A": {"O": [1.71, 1.71, 1.71]}, "next_atom_beyond_those_A": 2.45, "Voronoi_volume_A3": 8.7}, "top_over_its_two_ends_eV": {"r²SCAN": [0.34, 0.33]}, "top_over_the_lowest_form_eV": {"r²SCAN": 0.73}}, {"hop": 2, "between_forms": ["F", "C"], "atoms_that_move_A": [["Al", 1.01]], "Al_at_the_top": {"height_A": 1.41, "neighbours_A": {"O": [1.7, 1.7, 1.71]}, "next_atom_beyond_those_A": 2.31, "Voronoi_volume_A3": 8.8}, "top_over_its_two_ends_eV": {"r²SCAN": [0.26, 0.37]}, "top_over_the_lowest_form_eV": {"r²SCAN": 0.74}}, {"hop": 3, "between_forms": ["C", "F"], "atoms_that_move_A": [["Al", 1.02]], "Al_at_the_top": {"height_A": 1.42, "neighbours_A": {"O": [1.69, 1.7, 1.71]}, "next_atom_beyond_those_A": 2.31, "Voronoi_volume_A3": 8.8}, "top_over_its_two_ends_eV": {"r²SCAN": [0.37, 0.27]}, "top_over_the_lowest_form_eV": {"r²SCAN": 0.75}}, {"hop": 4, "between_forms": ["E", "F"], "atoms_that_move_A": [["O", 1.53], ["Al", 1.02]], "O_at_the_top": {"height_A": -0.16, "neighbours_A": {"Ru": [1.83, 1.88]}, "next_atom_beyond_those_A": 2.07, "Voronoi_volume_A3": 9.4}, "top_over_its_two_ends_eV": {"r²SCAN": [1.26, 1.17]}, "top_over_the_lowest_form_eV": {"r²SCAN": 1.65}}], "lowest_route_along_[2-1-10]": {"hops_in_a_repeat": 10, "repeat_A": {"[2-1-10]": 4.06, "[01-10]": 2.34}, "highest_hop": 4, "migration_barrier_eV": {"r²SCAN": 1.65, "PBEsol": 1.58, "RPBE": 1.46}}, "lowest_route_along_[01-10]": {"hops_in_a_repeat": 10, "repeat_A": {"[2-1-10]": 4.06, "[01-10]": 2.34}, "highest_hop": 4, "migration_barrier_eV": {"r²SCAN": 1.65, "PBEsol": 1.58, "RPBE": 1.46}}}], "no_result": "These searches give no activation energy along the interface, since its energies there include the clean cell's own gain.", "notes_on_the_results": {"doubts": ["For O as an interstitial, at the interface: its lowest form also has Al of the clean cell over 0.7 Å from any site, as when the guest pushes an atom aside or takes its place, or the other material flexes."]}, "run_times": ["search for forms and paths on the learned potential PET-MAD, 16 runs (96 to 165 atoms): 2 to 3,387 s each on 8 vCPUs (AMD EPYC, Intel Xeon).", "search for forms and paths on the learned potential PET-MAD (165 atoms): 7,781 s on 16 vCPUs (AMD EPYC).", "r²SCAN relaxations of forms, paths and saddles in the DFT code, 30 runs (96 to 165 atoms): 68 to 4,884 s each on 8 vCPUs (AMD EPYC, Intel Xeon).", "r²SCAN single point, with a search for lower electronic states, in the DFT code, 13 runs (97 to 165 atoms): 39 to 70 s each on one H100.", "PBEsol stresses of the perfect crystal, for its lattice, in the DFT code (2 atoms): 13 s on 16 vCPUs (AMD EPYC).", "PBEsol single point, with a search for lower electronic states, in the DFT code, 4 runs (164 to 165 atoms): 27 to 33 s each on one H100.", "RPBE stresses of the perfect crystal, for its lattice, in the DFT code (2 atoms): 13 s on 16 vCPUs (AMD EPYC).", "RPBE single point, with a search for lower electronic states, in the DFT code, 4 runs (164 to 165 atoms): 29 to 35 s each on one H100.", "r²SCAN single point, with a search for lower electronic states, in the DFT code, 2 runs (96 atoms): 357 s each on 16 vCPUs (AMD EPYC).", "PBEsol single point, with a search for lower electronic states, in the DFT code, 4 runs (96 to 97 atoms): 311 to 386 s each on 8 vCPUs (AMD EPYC).", "RPBE single point, with a search for lower electronic states, in the DFT code, 4 runs (96 to 97 atoms): 366 to 413 s each on 8 vCPUs (AMD EPYC).", "r²SCAN single point, with a search for lower electronic states, in the DFT code, 2 runs (97 atoms): 35 to 36 s each on one H200."]}